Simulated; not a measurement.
{"formula": "Bi2(SO4)3", "space_group": "R-3", "property": "band gap", "method": {"name": "HSE06, without phonons or spin–orbit coupling, but for the values that name the coupling", "program": "dft", "known_error": "In our tests on 56 compounds of Tl, Pb or Bi, HSE06 without spin–orbit coupling missed the measured gap by 0.5 eV on average, and was usually too wide."}, "notes": ["The change that spin–orbit coupling makes to the gap is from HSE06 made self-consistent with it.", "In our tests on 16 gaps under 4 eV, HSE06 with the coupling was 0.2 eV narrower than measured on average, and it can be 1 eV narrower in an ionic crystal.", "Coordinates of k are in the reciprocal axes of the conventional cell."], "structure": {"cell": {"a": 9.114, "c": 24.011}, "sites": [["Bi", "6c", 0, 0, 0.1417], ["Bi", "6c", 0, 0, 0.3501], ["S", "18f", 0.0068, 0.2849, 0.7489], ["O", "18f", 0.006, 0.787, 0.1949], ["O", "18f", 0.0263, 0.2213, 0.0848], ["O", "18f", 0.0662, 0.4971, 0.0619], ["O", "18f", 0.091, 0.2215, 0.7105]], "relaxed_in": "r²SCAN", "starting_structure": "a calculated one from the Alexandria database"}, "values": {"band_gap_eV": 5.98, "gap_type": "direct", "valence_top_at": "zone-boundary point k = (0, 0, 1.5)", "conduction_bottom_at": "zone-boundary point k = (0, 0, 1.5)", "least_direct_gap_eV": 5.98, "band_gap_with_spin_orbit_eV": 4.66, "least_direct_gap_with_spin_orbit_eV": 4.66}, "ground_state": {"method": "r²SCAN", "program": "dft", "energy_above_hull_meV_per_atom": 25, "band_gap_eV": 5.05, "band_gap_with_spin_orbit_eV": 3.77, "magnetic_order": "none"}, "notes_on_the_results": {"notes": ["The remaining notes are on the crystal's structure and ground state.", "The crystal lies 25 meV per atom above another structure of this formula, one from the Materials Project in space group C2/c."]}, "run_times": {"this_property": ["HSE06 single point with band energies (34 atoms, 2×2×2 k-mesh, bands at 1 k-point): 26 s on 16 vCPUs (AMD EPYC).", "HSE06 single point (34 atoms, 2×2×2 k-mesh): 15 s on 16 vCPUs (AMD EPYC).", "HSE06+SOC single point (34 atoms, 2×2×2 k-mesh): 68 s on 32 vCPUs (AMD EPYC).", "Together these used 47 vCPU-minutes."]}}